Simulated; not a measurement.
{"formula": "TlPbCo2Cl8", "space_group": "R-3", "property": "magnetic ground state among collinear orders", "method": {"name": "r²SCAN+U+rVV10 (U = 2.3 eV on Co)", "program": "dft", "known_error": "On oxides and halides with a U in our tests, it told rightly whether a magnet has a net moment or is an antiferromagnet in 158 of 184, missed measured ordered moments by 0.3 μB on average, and gave an order to 10 of 11 that really have none. Its competing phases and elements may have used any of our builds. Put on one zero, their energies agreed within 0.13 meV per atom in nine of ten, but about one magnetic run in fifty ended in another state."}, "notes": ["The moments are spins alone, and a site's is that within a sphere whose radius is about 0.4 of its atom's shortest bond.", "A label such as Cl1 counts that element's sites, in the structure's order.", "The values with spin–orbit coupling rest on a further run, with no atom moved and the spins started along c. All the others leave it out.", "The polarisation is averaged over about 0.1 eV.", "Moments that are too large can reverse the polarisation's sign, as they do in iron."], "caution": "Some of these results are doubtful; see the notes after them.", "values": {"magnetic_order": "ferromagnetic", "kind_of_order_is_decided_in_this_method": false, "net_moment_μB_per_formula_unit": 6.73, "magnetisation_T": 0.25, "site_moments_μB": {"Pb": 0.06, "Co": 2.6, "Cl1": 0.12, "Cl2": 0.09}, "spin_polarisation_at_fermi_level_percent": 5, "with_spin_orbit": {"sizes_of_spin_moments_μB": {"Co": 2.6}, "net_spin_moment_μB_per_formula_unit": 6.76}, "without_it_on_the_same_k_points": {"sizes_of_spin_moments_μB": {"Co": 2.61}, "net_spin_moment_μB_per_formula_unit": 6.77}, "list_of_orders": [{"order": "parallel spins", "energy_meV_per_magnetic_atom": 0}, {"order": "spins opposed in all of the Co–Co pairs at 5.63 Å and none at 5.95 Å", "energy_meV_per_magnetic_atom": 0.4}, {"order": "spins opposed in 2/3 of the Co–Co pairs at 5.63 Å and 2/3 at 5.95 Å", "energy_meV_per_magnetic_atom": 6.9}, {"order": "spins opposed in 1/3 of the Co–Co pairs at 5.63 Å and 2/3 at 5.95 Å", "energy_meV_per_magnetic_atom": 7.5}]}, "structure": {"cell": {"a": 6.38, "c": 26.786}, "sites": [["Tl", "3a", 0, 0, 0], ["Pb", "3b", 0, 0, 0.5], ["Co", "6c", 0, 0, 0.2538], ["Cl", "6c", 0, 0, 0.3358], ["Cl", "18f", -0.017, 0.3496, 0.4403]], "relaxed_in": "r²SCAN+U+rVV10 (U = 2.3 eV on Co)", "starting_structure": "a calculated one from the Alexandria database"}, "ground_state": {"method": "r²SCAN+U+rVV10", "program": "dft", "energy_above_hull_meV_per_atom": 130}, "notes_on_the_results": {"notes": ["By their coarse meshes of k-points, the list's energies can be several meV off.", "The magnetic order is undecided, since the lowest states are too close to rank with confidence. One of them has opposed spins and no net moment, and the values are for another.", "No state is clearly lower than this one, of those found from 12 collinear starts. The list's distances and energies, per Co, are from rougher runs with fewer k-points, on the structure relaxed from parallel spins. With the two compared states relaxed and with the full k-points, the best other state lies 0.3 meV per Co lower. That is so slight that parallel spins are shown by convention. The list leaves out further states, from +9.9 up.", "The electrons with a U may settle in several states, and this is the lowest that a search found in this cell.", "The ground state's Fermi level lies about 0.3 eV below a gap of about 2.7 eV, with 1 hole between them for every 12 atoms. It isn't a half-metal: the majority spin has a gap of 4.43 eV, but the Fermi level lies 0.06 eV below it.", "The crystal comes out as a metal with its U, which suits insulators: a U favours moments, and an order of charges or orbitals that would open a gap can be missed."]}}